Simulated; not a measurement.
{"material": "Al on InP(001)", "family": "semiconductors under one contact", "design": {"semiconductor": "InP", "face": "(001)", "contact": "Al"}, "name": "Al on InP(001)", "semiconductor": "InP", "semiconductor_face": "(001)", "contact": "Al", "contact_structure": "fcc", "contact_space_group": "Fm-3m", "spin": "none, so any magnetic order is left out", "terminating_element": null, "segregated_element": null, "method": "Periodic cells of alternating semiconductor and contact, each with two interfaces and its own orientation of the contact, which takes the strain. The learned potential PET-MAD chose each cell's endings and arrangement. Our DFT code then relaxed all but the semiconductor's middle in r²SCAN (PAW, 480 eV). A barrier joins r²SCAN's Fermi level to the bulk's HSE06 band edges through the electrostatic potential in that middle, with spin–orbit coupling in the valence edge. It and the interface energy are means of the cell's two interfaces. The interface energy is against the bulk semiconductor and the strained contact, whose strain energy is the learned potential's, at the chemical potentials given, and against the pure element for any added atoms. A relaxation has settled once its forces are under 0.12 eV/Å and the next step promises under 0.03 eV, or once they are under 0.35 eV/Å and two steps have gained under 0.03 eV.", "check_against_measurements": {"summary": "The calculated electron barriers were compared with 84 published values, for cleanly laid metals and a few silicides on 16 semiconductors, and their difference between two semiconductors under one contact was 0.42 eV off (root mean square), or 0.38 eV without two partly finished cases. Diamond, SiC, GaN and ZnO were then set aside, as their barriers had been 0.6 to 1.2 eV off in separate checks of changing the contact, and on the other eleven it was 0.30 eV off, against 0.58 eV for predicting none, with barriers that were 0.16 eV too low on average, and nearly 0.4 eV on ZnS, ZnTe and CdTe. The difference between two contacts on one III–V crystal was worse than predicting none, and so was that between two nitrides or other such compounds on Si or Ge. On Ge, counting a later comparison, six of the seven contacts that were calculated under 0.35 eV measure 0.49 to 0.60. The ordered alloys, InAs, GaSb, AlSb, AlP, BP, BAs, BeTe, CdSe, the polar faces of CdS, compound contacts on any of these but Si and Ge, hole barriers, interface energies and the effect of changing the face are unchecked.", "properties": {"electron barrier": {"bar": "missed, with an error in a change of 0.42 eV, against a bar of 0.40 and 1.50 for predicting no change, once two partly finished cases are counted", "least_change_taken_as_resolved": "0.45 eV"}}, "failed": {"a barrier's change between two contacts on one III–V crystal": "an error in a change of 0.22 eV, against a bar of 0.40 and 0.17 for predicting no change", "a barrier's change between two nitrides or other such compounds on Si or Ge": "an error in a change of 0.36 eV, against a bar of 0.40 and 0.26 for predicting no change"}}, "notes": ["every interface is clean and at 0 K; the search lets the outer 3 to 4 Å of each crystal mix, which for a reactive metal can take up most or all of the contact, as that may be only 11 Å thick", "the search is short and can miss the lowest arrangement, and the barriers have no image lowering or band bending", "VASP supplied the band edges' small steps from the k-mesh to the true extrema, and the spin–orbit shift", "the k-mesh is shifted to leave out the zone's centre, so states at a band's very edge aren't sampled; a negative barrier means that the Fermi level lies in the band, and its size is rough"], "caution": "Some of these results are doubtful; see the notes after them.", "electron_barrier_eV": 0.24, "hole_barrier_eV": 1.09, "hse06_band_gap_eV": 1.34, "interface_energy_J_per_m2": 0.5, "values_are": "means over the cells", "cells_without_a_result": 0, "barrier_standard_error_eV": 0.07, "barrier_standard_error_is": "from the 0.14 eV by which such a contact's cells usually scatter", "chemical_potentials_against_the_elements_eV": {"In": -0.38, "P": -0.38, "Al": 0.0}, "cells": [{"contact_face": "(110)", "contact_strains_percent": [4.5, -1.4], "area_angstrom2": 69.7, "formula": "Al51In32P40", "electron_barrier_eV": 0.16, "hole_barrier_eV": 1.18, "interface_energy_J_per_m2": 0.4, "rough_electron_barriers_at_the_semiconductors_upper_and_lower_faces_from_the_field_in_its_middle_eV": [0.1, 0.21], "k_mesh": [4, 2, 1], "largest_force_eV_per_angstrom": 0.072, "relaxation_settled": true, "thickest_mixed_layer_angstrom": 1.4, "contact_atoms": 51, "contact_atoms_over_3.6_angstrom_from_the_semiconductors": 28, "structure_from_the_learned_potential": {"lattice_angstrom": [[4.174, 4.174, 0.0], [-8.349, 8.349, 0.0], [1.493, -1.477, 39.212]], "species": ["Al", "Al", "Al", "Al", "Al", "Al", "Al", "Al", "Al", "Al", "P", "P", "Al", "Al", "Al", "Al", "Al", "Al", "P", "P", "P", "P", "In", "In", "In", "In", "P", "P", "P", "P", "In", "In", "In", "In", "P", "P", "P", "P", "In", "In", "In", "In", "P", "P", "P", "P", "In", "In", "In", "In", "P", "P", "P", "P", "In", "In", "In", "In", "P", "P", "P", "P", "In", "In", "In", "In", "P", "P", "P", "P", "In", "In", "In", "In", "P", "P", "P", "P", "In", "In", "In", "In", "P", "P", "P", "P", "Al", "Al", "Al", "Al", "Al", "P", "Al", "P", "Al", "Al", "Al", "Al", "Al", "Al", "Al", "Al", "Al", "Al", "Al", "Al", "Al", "Al", "Al", "Al", "Al", "Al", "Al", "Al", "Al", "Al", "Al", "Al", "Al", "Al", "Al", "Al", "Al"], "cartesian_positions_angstrom": [[-2.155, 4.161, -16.98], [-0.057, 6.265, -16.8], [0.572, 1.41, -16.699], [-4.938, 6.948, -16.664], [-2.812, 9.107, -16.667], [2.596, 3.418, -16.662], [-2.464, 6.514, -15.577], [-1.827, 1.863, -15.439], [-7.322, 7.371, -15.402], [-5.414, 9.382, -15.306], [-2.119, 8.53, -14.297], [2.044, 3.961, -14.317], [-2.102, 4.222, -14.336], [-0.14, 6.936, -14.066], [-4.326, 5.586, -13.968], [-4.222, 12.388, -13.15], [-4.182, 8.717, -13.074], [0.058, 3.869, -13.023], [0.021, 5.963, -11.884], [-4.254, 6.646, -11.865], [0.067, 1.86, -11.806], [-4.184, 10.569, -11.639], [-2.098, 6.268, -10.47], [2.097, 6.224, -10.39], [-6.243, 6.318, -10.265], [2.066, 2.05, -10.212], [-2.114, 4.18, -8.958], [-2.043, 8.322, -8.92], [2.056, 4.19, -8.834], [-6.242, 8.341, -8.741], [4.143, 4.181, -7.341], [-0.053, 4.193, -7.402], [0.019, 8.332, -7.407], [-4.106, 8.338, -7.362], [-0.009, 2.113, -5.912], [-0.004, 6.263, -5.915], [-4.164, 6.237, -5.918], [-4.168, 10.428, -5.902], [-2.087, 10.436, -4.428], [-6.262, 10.436, -4.428], [2.087, 6.262, -4.428], [-2.087, 6.262, -4.428], [-6.262, 8.349, -2.952], [2.087, 4.174, -2.952], [-2.087, 4.174, -2.952], [-2.087, 8.349, -2.952], [0.0, 8.349, -1.476], [-4.174, 8.349, -1.476], [4.174, 4.174, -1.476], [0.0, 4.174, -1.476], [-4.174, 6.262, 0.0], [-4.174, 10.436, 0.0], [0.0, 2.087, 0.0], [0.0, 6.262, 0.0], [2.087, 6.262, 1.476], [-2.087, 6.262, 1.476], [-2.087, 10.436, 1.476], [2.087, 2.087, 1.476], [-2.087, 4.174, 2.952], [-2.087, 8.349, 2.952], [-6.262, 8.349, 2.952], [2.087, 4.174, 2.952], [4.174, 4.174, 4.428], [0.0, 4.174, 4.428], [0.0, 8.349, 4.428], [-4.174, 8.349, 4.428], [0.026, 2.076, 5.914], [-0.008, 6.266, 5.902], [-4.198, 6.271, 5.919], [-4.171, 10.43, 5.916], [-2.105, 10.454, 7.406], [2.106, 2.032, 7.399], [2.091, 6.238, 7.34], [-2.099, 6.33, 7.361], [-2.102, 4.196, 8.749], [2.099, 4.143, 8.829], [-2.109, 8.39, 8.919], [-6.25, 8.32, 8.962], [-0.039, 4.172, 10.207], [-4.124, 4.209, 10.279], [4.132, 4.178, 10.373], [-4.158, 8.314, 10.469], [0.118, 6.264, 11.646], [-0.229, 2.152, 11.785], [-4.412, 10.441, 11.875], [-3.784, 6.181, 11.9], [1.824, 2.172, 12.91], [-1.711, 6.266, 13.118], [1.942, 6.336, 13.142], [-4.79, 6.08, 14.032], [-3.554, 10.284, 14.118], [1.804, 4.198, 14.262], [-6.241, 8.305, 14.312], [-1.933, 8.341, 14.334], [-0.998, 5.066, 15.37], [-3.033, 3.154, 15.443], [3.87, 4.375, 15.513], [-3.934, 7.979, 15.632], [1.668, 2.183, 15.666], [-1.326, 7.636, 16.71], [-3.476, 5.516, 16.721], [1.34, 4.831, 16.838], [-0.722, 2.702, 16.803], [-4.179, 10.368, 16.894], [-6.278, 8.202, 17.06], [-1.69, 9.958, 18.182], [1.027, 7.261, 18.285], [3.78, 4.435, 18.264], [-3.764, 7.908, 18.276], [-1.077, 5.21, 18.184], [1.753, 2.362, 18.33], [-1.371, 7.587, 19.658], [1.37, 4.83, 19.638], [-4.142, 10.319, 19.661], [-3.477, 5.516, 19.663], [-0.702, 2.739, 19.538], [-6.231, 8.248, 19.761], [-1.046, 5.196, 20.998], [1.766, 2.346, 21.103], [-3.76, 7.905, 21.118], [1.042, 7.256, 21.128], [3.821, 4.373, 21.043], [-1.761, 10.011, 21.05]]}, "structure_relaxed_in_r2scan": {"lattice_angstrom": [[4.174, 4.174, 0.0], [-8.349, 8.349, 0.0], [1.469, -1.492, 39.264]], "species": ["Al", "Al", "Al", "Al", "Al", "Al", "Al", "Al", "Al", "Al", "P", "P", "Al", "Al", "Al", "Al", "Al", "Al", "P", "P", "P", "P", "In", "In", "In", "In", "P", "P", "P", "P", "In", "In", "In", "In", "P", "P", "P", "P", "In", "In", "In", "In", "P", "P", "P", "P", "In", "In", "In", "In", "P", "P", "P", "P", "In", "In", "In", "In", "P", "P", "P", "P", "In", "In", "In", "In", "P", "P", "P", "P", "In", "In", "In", "In", "P", "P", "P", "P", "In", "In", "In", "In", "P", "P", "P", "P", "Al", "Al", "Al", "Al", "Al", "P", "Al", "P", "Al", "Al", "Al", "Al", "Al", "Al", "Al", "Al", "Al", "Al", "Al", "Al", "Al", "Al", "Al", "Al", "Al", "Al", "Al", "Al", "Al", "Al", "Al", "Al", "Al", "Al", "Al", "Al", "Al"], "cartesian_positions_angstrom": [[-2.134, 4.177, -16.986], [-0.035, 6.277, -16.815], [0.576, 1.438, -16.659], [-4.919, 6.951, -16.654], [-2.771, 9.097, -16.649], [2.584, 3.436, -16.599], [-2.435, 6.492, -15.549], [-1.802, 1.884, -15.414], [-7.358, 7.384, -15.412], [-5.364, 9.361, -15.359], [-2.091, 8.502, -14.288], [2.005, 4.019, -14.285], [-2.105, 4.223, -14.329], [-0.117, 6.912, -14.057], [-4.318, 5.575, -13.956], [-4.275, 12.382, -13.138], [-4.149, 8.71, -13.078], [0.034, 3.848, -13.007], [0.005, 5.946, -11.877], [-4.274, 6.655, -11.869], [0.069, 1.845, -11.798], [-4.197, 10.556, -11.652], [-2.116, 6.275, -10.479], [2.095, 6.219, -10.4], [-6.256, 6.319, -10.277], [2.064, 2.048, -10.219], [-2.116, 4.182, -8.957], [-2.056, 8.328, -8.915], [2.056, 4.186, -8.829], [-6.253, 8.339, -8.739], [4.139, 4.176, -7.342], [-0.056, 4.194, -7.41], [0.016, 8.333, -7.416], [-4.115, 8.336, -7.369], [-0.012, 2.112, -5.905], [-0.006, 6.266, -5.909], [-4.164, 6.238, -5.91], [-4.17, 10.424, -5.892], [-2.087, 10.436, -4.428], [-6.262, 10.436, -4.428], [2.087, 6.262, -4.428], [-2.087, 6.262, -4.428], [-6.262, 8.349, -2.952], [2.087, 4.174, -2.952], [-2.087, 4.174, -2.952], [-2.087, 8.349, -2.952], [0.0, 8.349, -1.476], [-4.174, 8.349, -1.476], [4.174, 4.174, -1.476], [0.0, 4.174, -1.476], [-4.174, 6.262, 0.0], [-4.174, 10.436, 0.0], [0.0, 2.087, 0.0], [0.0, 6.262, 0.0], [2.087, 6.262, 1.476], [-2.087, 6.262, 1.476], [-2.087, 10.436, 1.476], [2.087, 2.087, 1.476], [-2.087, 4.174, 2.952], [-2.087, 8.349, 2.952], [-6.262, 8.349, 2.952], [2.087, 4.174, 2.952], [4.174, 4.174, 4.428], [0.0, 4.174, 4.428], [0.0, 8.349, 4.428], [-4.174, 8.349, 4.428], [0.025, 2.075, 5.906], [-0.01, 6.266, 5.892], [-4.199, 6.272, 5.912], [-4.171, 10.43, 5.91], [-2.105, 10.45, 7.415], [2.107, 2.027, 7.406], [2.09, 6.235, 7.34], [-2.098, 6.319, 7.364], [-2.102, 4.187, 8.744], [2.095, 4.144, 8.819], [-2.105, 8.375, 8.907], [-6.25, 8.318, 8.96], [-0.037, 4.168, 10.21], [-4.124, 4.192, 10.283], [4.124, 4.182, 10.377], [-4.148, 8.284, 10.474], [0.11, 6.251, 11.652], [-0.24, 2.157, 11.779], [-4.415, 10.424, 11.854], [-3.785, 6.152, 11.898], [1.821, 2.147, 12.87], [-1.724, 6.297, 13.106], [1.934, 6.309, 13.133], [-4.768, 6.067, 14.042], [-3.584, 10.32, 14.1], [1.951, 4.163, 14.184], [-6.228, 8.298, 14.316], [-1.994, 8.382, 14.281], [-1.066, 5.129, 15.421], [-3.045, 3.105, 15.454], [3.915, 4.394, 15.51], [-3.954, 8.011, 15.609], [1.705, 2.215, 15.621], [-1.342, 7.678, 16.654], [-3.5, 5.524, 16.679], [1.334, 4.789, 16.741], [-0.698, 2.716, 16.758], [-4.149, 10.389, 16.917], [-6.272, 8.229, 17.074], [-1.68, 9.984, 18.168], [1.05, 7.244, 18.281], [3.776, 4.459, 18.251], [-3.772, 7.94, 18.257], [-1.069, 5.186, 18.214], [1.733, 2.376, 18.307], [-1.37, 7.613, 19.673], [1.387, 4.83, 19.639], [-4.15, 10.343, 19.71], [-3.492, 5.507, 19.684], [-0.706, 2.732, 19.54], [-6.254, 8.257, 19.833], [-1.029, 5.172, 21.058], [1.77, 2.328, 21.158], [-3.797, 7.931, 21.146], [1.045, 7.246, 21.185], [3.82, 4.376, 21.111], [-1.765, 10.04, 21.107]]}}, {"contact_face": "(110)", "contact_strains_percent": [4.5, -1.4], "area_angstrom2": 69.7, "formula": "Al50In32P38", "electron_barrier_eV": 0.4, "hole_barrier_eV": 0.93, "interface_energy_J_per_m2": 0.5, "rough_electron_barriers_at_the_semiconductors_upper_and_lower_faces_from_the_field_in_its_middle_eV": [0.27, 0.54], "k_mesh": [4, 4, 1], "largest_force_eV_per_angstrom": 0.063, "relaxation_settled": true, "thickest_mixed_layer_angstrom": 0.8, "contact_atoms": 50, "contact_atoms_over_3.6_angstrom_from_the_semiconductors": 39, "structure_from_the_learned_potential": {"lattice_angstrom": [[8.349, 0.0, 0.0], [0.0, 8.349, 0.0], [0.026, 2.108, 39.136]], "species": ["Al", "Al", "Al", "Al", "Al", "Al", "Al", "Al", "Al", "Al", "Al", "Al", "P", "P", "Al", "Al", "Al", "Al", "P", "P", "P", "P", "In", "In", "In", "In", "P", "P", "P", "P", "In", "In", "In", "In", "P", "P", "P", "P", "In", "In", "In", "In", "P", "P", "P", "P", "In", "In", "In", "In", "P", "P", "P", "P", "In", "In", "In", "In", "P", "P", "P", "P", "In", "In", "In", "In", "P", "P", "P", "P", "In", "In", "In", "In", "P", "P", "P", "P", "In", "In", "In", "In", "P", "P", "P", "P", "Al", "Al", "Al", "Al", "Al", "Al", "Al", "Al", "Al", "Al", "Al", "Al", "Al", "Al", "Al", "Al", "Al", "Al", "Al", "Al", "Al", "Al", "Al", "Al", "Al", "Al", "Al", "Al", "Al", "Al", "Al", "Al", "Al", "Al"], "cartesian_positions_angstrom": [[8.256, 3.49, -16.933], [8.248, 0.667, -16.932], [4.242, 3.489, -16.934], [4.251, 0.66, -16.933], [4.564, 6.251, -16.507], [7.96, 6.254, -16.53], [2.084, 7.517, -16.01], [2.084, 5.002, -16.005], [6.245, 2.084, -15.669], [2.082, 2.085, -15.481], [6.265, 4.628, -14.954], [6.265, 7.89, -14.958], [2.083, 3.941, -13.98], [2.084, 0.226, -13.985], [8.216, 4.193, -13.103], [8.216, 8.323, -13.106], [4.302, 4.186, -13.109], [4.302, 8.323, -13.11], [8.316, 6.259, -11.811], [4.21, 6.256, -11.818], [8.227, 2.085, -11.846], [4.3, 2.082, -11.844], [2.088, 2.085, -10.463], [2.09, 6.26, -10.351], [6.26, 6.26, -10.288], [6.264, 2.085, -10.24], [2.089, 4.144, -8.906], [2.089, 0.025, -8.906], [6.263, 8.336, -8.809], [6.263, 4.183, -8.811], [4.15, 4.173, -7.38], [4.15, 8.35, -7.38], [0.025, 4.173, -7.381], [0.025, 8.35, -7.38], [4.165, 6.26, -5.906], [4.169, 2.086, -5.905], [0.011, 6.26, -5.906], [0.007, 2.086, -5.905], [6.262, 2.087, -4.428], [6.262, 6.262, -4.428], [2.087, 2.087, -4.428], [2.087, 6.262, -4.428], [6.262, 4.174, -2.952], [6.262, 0.0, -2.952], [2.087, 4.174, -2.952], [2.087, 0.0, -2.952], [0.0, 8.349, -1.476], [0.0, 4.174, -1.476], [4.174, 8.349, -1.476], [4.174, 4.174, -1.476], [0.0, 2.087, 0.0], [0.0, 6.262, 0.0], [4.174, 2.087, 0.0], [4.174, 6.262, 0.0], [2.087, 6.262, 1.476], [2.087, 2.087, 1.476], [6.262, 6.262, 1.476], [6.262, 2.087, 1.476], [2.087, 0.0, 2.952], [2.087, 4.174, 2.952], [6.262, 0.0, 2.952], [6.262, 4.174, 2.952], [4.174, 4.174, 4.428], [4.174, 8.349, 4.428], [0.0, 4.174, 4.428], [0.0, 0.0, 4.428], [4.174, 6.275, 5.911], [4.174, 2.072, 5.911], [0.002, 6.275, 5.912], [0.002, 2.072, 5.912], [6.261, 2.05, 7.377], [6.261, 6.299, 7.378], [2.087, 2.052, 7.381], [2.087, 6.297, 7.382], [2.087, 4.174, 8.79], [6.261, 4.174, 8.78], [6.262, -0.0, 8.938], [2.087, 8.348, 8.941], [-0.006, 4.176, 10.223], [4.178, 4.176, 10.223], [4.175, 0.001, 10.444], [-0.001, 0.001, 10.444], [8.341, 6.165, 11.856], [-0.004, 2.185, 11.854], [4.178, 2.184, 11.853], [4.174, 6.166, 11.856], [6.258, 5.633, 12.99], [2.087, 2.74, 12.97], [2.084, 5.608, 12.968], [6.261, 2.714, 12.993], [6.26, 4.176, 15.22], [2.086, 4.177, 15.239], [6.26, 6.983, 15.268], [2.084, 6.999, 15.195], [2.086, 1.355, 15.198], [6.262, 1.37, 15.273], [8.347, 2.803, 16.531], [8.346, 5.553, 16.53], [4.176, 5.552, 16.531], [4.176, 2.801, 16.531], [4.167, 0.003, 16.494], [8.354, 0.004, 16.495], [2.088, 6.943, 17.879], [6.265, 6.948, 18.018], [2.088, 1.417, 17.879], [6.264, 1.413, 18.021], [2.09, 4.181, 18.066], [6.262, 4.181, 18.026], [8.339, 0.006, 19.299], [4.189, 0.006, 19.296], [8.347, 2.792, 19.37], [4.184, 2.791, 19.371], [8.349, 5.573, 19.372], [4.186, 5.574, 19.372], [6.27, 1.367, 20.825], [2.087, 1.405, 20.55], [6.27, 4.182, 20.741], [2.098, 4.178, 20.869], [6.271, 6.992, 20.827], [2.09, 6.953, 20.554]]}, "structure_relaxed_in_r2scan": {"lattice_angstrom": [[8.349, 0.0, 0.0], [0.0, 8.349, 0.0], [0.041, 2.101, 39.095]], "species": ["Al", "Al", "Al", "Al", "Al", "Al", "Al", "Al", "Al", "Al", "Al", "Al", "P", "P", "Al", "Al", "Al", "Al", "P", "P", "P", "P", "In", "In", "In", "In", "P", "P", "P", "P", "In", "In", "In", "In", "P", "P", "P", "P", "In", "In", "In", "In", "P", "P", "P", "P", "In", "In", "In", "In", "P", "P", "P", "P", "In", "In", "In", "In", "P", "P", "P", "P", "In", "In", "In", "In", "P", "P", "P", "P", "In", "In", "In", "In", "P", "P", "P", "P", "In", "In", "In", "In", "P", "P", "P", "P", "Al", "Al", "Al", "Al", "Al", "Al", "Al", "Al", "Al", "Al", "Al", "Al", "Al", "Al", "Al", "Al", "Al", "Al", "Al", "Al", "Al", "Al", "Al", "Al", "Al", "Al", "Al", "Al", "Al", "Al", "Al", "Al", "Al", "Al"], "cartesian_positions_angstrom": [[8.25, 3.476, -16.943], [8.249, 0.683, -16.944], [4.219, 3.48, -16.956], [4.22, 0.679, -16.956], [4.504, 6.255, -16.554], [8.035, 6.255, -16.622], [2.082, 7.54, -15.973], [2.082, 4.974, -15.974], [6.225, 2.081, -15.668], [2.074, 2.082, -15.41], [6.272, 4.665, -14.975], [6.272, 7.846, -14.974], [2.086, 3.946, -13.941], [2.086, 0.22, -13.941], [8.214, 4.203, -13.11], [8.214, 8.313, -13.11], [4.312, 4.198, -13.117], [4.312, 8.317, -13.117], [8.312, 6.258, -11.814], [4.218, 6.257, -11.823], [8.221, 2.084, -11.866], [4.306, 2.083, -11.867], [2.089, 2.084, -10.492], [2.092, 6.259, -10.366], [6.263, 6.259, -10.293], [6.264, 2.084, -10.252], [2.09, 4.142, -8.917], [2.09, 0.027, -8.917], [6.262, 8.337, -8.81], [6.262, 4.181, -8.81], [4.149, 4.169, -7.388], [4.149, 8.351, -7.388], [0.029, 4.17, -7.389], [0.029, 8.35, -7.389], [4.164, 6.26, -5.906], [4.169, 2.086, -5.9], [0.011, 6.26, -5.906], [0.006, 2.086, -5.902], [6.262, 2.087, -4.428], [6.262, 6.262, -4.428], [2.087, 2.087, -4.428], [2.087, 6.262, -4.428], [6.262, 4.174, -2.952], [6.262, 0.0, -2.952], [2.087, 4.174, -2.952], [2.087, 0.0, -2.952], [0.0, 8.349, -1.476], [0.0, 4.174, -1.476], [4.174, 8.349, -1.476], [4.174, 4.174, -1.476], [0.0, 2.087, 0.0], [0.0, 6.262, 0.0], [4.174, 2.087, 0.0], [4.174, 6.262, 0.0], [2.087, 6.262, 1.476], [2.087, 2.087, 1.476], [6.262, 6.262, 1.476], [6.262, 2.087, 1.476], [2.087, 0.0, 2.952], [2.087, 4.174, 2.952], [6.262, 0.0, 2.952], [6.262, 4.174, 2.952], [4.174, 4.174, 4.428], [4.174, 8.349, 4.428], [0.0, 4.174, 4.428], [0.0, 0.0, 4.428], [4.172, 6.276, 5.909], [4.172, 2.073, 5.909], [0.0, 6.276, 5.909], [0.0, 2.073, 5.909], [6.261, 2.044, 7.38], [6.261, 6.306, 7.38], [2.086, 2.045, 7.385], [2.086, 6.305, 7.385], [2.085, 4.175, 8.777], [6.26, 4.175, 8.768], [6.26, 0.001, 8.946], [2.085, 8.35, 8.952], [-0.007, 4.176, 10.214], [4.176, 4.176, 10.214], [4.175, 0.002, 10.457], [-0.004, 0.002, 10.458], [8.338, 6.157, 11.852], [-0.01, 2.196, 11.852], [4.179, 2.195, 11.851], [4.178, 6.157, 11.851], [6.257, 5.662, 13.01], [2.085, 2.752, 12.972], [2.084, 5.602, 12.971], [6.258, 2.691, 13.01], [6.256, 4.178, 15.272], [2.087, 4.179, 15.277], [6.258, 6.982, 15.298], [2.084, 7.005, 15.229], [2.084, 1.352, 15.231], [6.258, 1.375, 15.299], [8.349, 2.797, 16.568], [8.35, 5.562, 16.568], [4.169, 5.562, 16.567], [4.169, 2.797, 16.567], [4.179, 0.005, 16.528], [8.34, 0.004, 16.529], [2.086, 6.953, 17.901], [6.266, 6.948, 18.03], [2.086, 1.407, 17.902], [6.266, 1.412, 18.031], [2.09, 4.18, 18.061], [6.262, 4.18, 18.03], [8.314, 0.006, 19.335], [4.209, 0.006, 19.329], [8.344, 2.805, 19.349], [4.186, 2.803, 19.349], [8.344, 5.555, 19.348], [4.186, 5.556, 19.348], [6.27, 1.372, 20.799], [2.082, 1.418, 20.558], [6.274, 4.181, 20.715], [2.098, 4.179, 20.873], [6.27, 6.99, 20.799], [2.083, 6.941, 20.557]]}}, {"contact_face": "(111)", "contact_strains_percent": [4.5, 0.6], "area_angstrom2": 87.1, "formula": "Al61In40P49", "electron_barrier_eV": 0.17, "hole_barrier_eV": 1.17, "interface_energy_J_per_m2": 0.45, "rough_electron_barriers_at_the_semiconductors_upper_and_lower_faces_from_the_field_in_its_middle_eV": [0.25, 0.08], "k_mesh": [6, 2, 1], "largest_force_eV_per_angstrom": 0.049, "relaxation_settled": true, "thickest_mixed_layer_angstrom": 1.3, "contact_atoms": 61, "contact_atoms_over_3.6_angstrom_from_the_semiconductors": 36, "structure_from_the_learned_potential": {"lattice_angstrom": [[4.174, 4.174, 0.0], [-12.523, 8.349, 0.0], [1.79, -4.322, 38.331]], "species": ["Al", "Al", "Al", "Al", "Al", "Al", "Al", "Al", "Al", "Al", "Al", "Al", "P", "P", "Al", "Al", "Al", "Al", "Al", "Al", "Al", "P", "P", "P", "P", "P", "In", "In", "In", "In", "In", "P", "P", "P", "P", "P", "In", "In", "In", "In", "In", "P", "P", "P", "P", "P", "In", "In", "In", "In", "In", "P", "P", "P", "P", "P", "In", "In", "In", "In", "In", "P", "P", "P", "P", "P", "In", "In", "In", "In", "In", "P", "P", "P", "P", "P", "In", "In", "In", "In", "In", "P", "P", "P", "P", "P", "In", "In", "In", "In", "In", "P", "P", "P", "P", "P", "In", "In", "In", "In", "In", "P", "P", "P", "P", "P", "Al", "Al", "Al", "Al", "Al", "Al", "P", "P", "Al", "Al", "Al", "Al", "Al", "Al", "Al", "Al", "Al", "Al", "Al", "Al", "Al", "Al", "Al", "Al", "Al", "Al", "Al", "Al", "Al", "Al", "Al", "Al", "Al", "Al", "Al", "Al", "Al", "Al", "Al", "Al", "Al", "Al", "Al", "Al"], "cartesian_positions_angstrom": [[-1.692, 3.239, -15.98], [-8.826, 10.589, -15.761], [-4.55, 4.358, -15.892], [-8.118, 7.87, -15.866], [0.342, 5.677, -15.88], [-10.826, 8.628, -15.728], [-7.455, 5.233, -15.98], [-6.0, 9.989, -15.789], [-5.213, 7.26, -15.861], [1.011, 2.967, -15.613], [-2.517, 6.468, -15.703], [3.12, 4.889, -15.503], [-2.167, 8.358, -14.08], [-2.382, 4.583, -14.185], [-7.539, 9.393, -13.638], [-6.87, 6.807, -13.71], [-9.64, 7.374, -13.609], [-0.114, 4.266, -13.368], [-12.112, 8.553, -13.264], [-4.461, 7.958, -13.129], [-4.272, 4.108, -12.838], [-8.341, 10.776, -11.887], [0.04, 2.234, -11.995], [-8.464, 5.918, -11.944], [0.045, 6.159, -11.826], [-4.223, 6.129, -11.622], [2.067, 2.161, -10.424], [-1.998, 2.074, -10.391], [-6.329, 10.48, -10.316], [-2.033, 6.195, -10.28], [-6.387, 6.212, -10.273], [-10.407, 8.422, -8.917], [-6.331, 8.356, -8.884], [2.124, 4.191, -8.884], [-2.113, 8.297, -8.83], [-2.058, 4.11, -8.842], [0.027, 0.017, -7.4], [-4.223, 8.324, -7.384], [-8.376, 8.374, -7.356], [0.035, 4.171, -7.378], [-4.167, 4.161, -7.376], [0.013, 2.084, -5.915], [-8.359, 6.256, -5.932], [-8.342, 10.461, -5.915], [0.002, 6.252, -5.912], [-4.181, 6.25, -5.915], [-6.262, 10.436, -4.428], [-2.087, 6.262, -4.428], [-6.262, 6.262, -4.428], [2.087, 2.087, -4.428], [-2.087, 2.087, -4.428], [-10.436, 8.349, -2.952], [-6.262, 4.174, -2.952], [-6.262, 8.349, -2.952], [2.087, 4.174, -2.952], [-2.087, 4.174, -2.952], [-4.174, 8.349, -1.476], [0.0, 4.174, -1.476], [-4.174, 4.174, -1.476], [-8.349, 8.349, -1.476], [0.0, 0.0, -1.476], [-8.349, 6.262, 0.0], [0.0, 6.262, 0.0], [-4.174, 6.262, 0.0], [-8.349, 10.436, 0.0], [0.0, 2.087, 0.0], [-2.087, 6.262, 1.476], [2.087, 2.087, 1.476], [-2.087, 2.087, 1.476], [-6.262, 6.262, 1.476], [-6.262, 10.436, 1.476], [-6.262, 4.174, 2.952], [2.087, 4.174, 2.952], [-2.087, 4.174, 2.952], [-6.262, 8.349, 2.952], [-10.436, 8.349, 2.952], [0.0, 4.174, 4.428], [-8.349, 8.349, 4.428], [0.0, 0.0, 4.428], [-4.174, 4.174, 4.428], [-4.174, 8.349, 4.428], [0.009, 6.251, 5.906], [-8.346, 10.437, 5.923], [0.007, 2.082, 5.936], [-4.174, 6.266, 5.886], [-8.359, 6.268, 5.906], [2.101, 2.101, 7.412], [-6.258, 6.284, 7.341], [-6.261, 10.439, 7.395], [-2.096, 2.034, 7.399], [-2.091, 6.283, 7.349], [-2.18, 4.18, 8.784], [-6.28, 4.21, 8.818], [-6.204, 8.334, 8.861], [-10.399, 8.349, 8.893], [2.098, 4.149, 8.965], [-0.137, 4.161, 10.262], [-8.292, 8.246, 10.321], [-4.224, 4.263, 10.316], [-4.126, 8.35, 10.359], [-12.445, 8.356, 10.428], [-0.253, 6.304, 11.684], [-7.909, 10.32, 11.746], [-0.238, 2.129, 11.845], [-8.171, 6.228, 11.913], [-4.154, 6.304, 11.921], [-2.399, 1.772, 12.856], [-6.002, 10.284, 13.222], [-2.109, 6.137, 13.213], [-6.166, 6.471, 13.228], [1.097, 3.366, 13.5], [-9.214, 10.259, 13.672], [-2.053, 3.864, 14.02], [-10.722, 8.382, 14.054], [-6.44, 8.223, 15.166], [1.636, 5.79, 15.641], [-6.009, 5.278, 15.597], [0.238, 1.099, 15.618], [-3.849, 7.336, 15.709], [-1.133, 6.712, 15.664], [-8.647, 5.869, 15.741], [-7.3, 10.736, 15.758], [-0.352, 3.847, 15.724], [-3.416, 4.584, 15.792], [-9.112, 8.564, 15.855], [2.485, 3.168, 15.82], [-2.227, 7.87, 17.938], [-3.632, 2.923, 17.934], [-4.367, 5.783, 18.018], [-1.547, 5.081, 17.905], [1.288, 4.317, 18.042], [-8.404, 12.032, 17.959], [-9.814, 7.067, 18.036], [-0.872, 2.282, 17.929], [-10.613, 9.862, 17.875], [-7.69, 9.198, 18.075], [-5.034, 8.505, 17.99], [-7.053, 6.483, 17.954], [-2.68, 6.266, 20.15], [0.122, 5.477, 20.238], [-4.742, 4.1, 20.219], [-1.985, 3.436, 20.165], [0.712, 2.643, 20.258], [-9.08, 10.333, 20.085], [-6.211, 9.648, 20.42], [2.926, 4.786, 20.236], [-11.018, 8.232, 20.25], [-8.265, 7.611, 20.371], [-5.464, 6.885, 20.337], [-3.389, 9.036, 20.21]]}, "structure_relaxed_in_r2scan": {"lattice_angstrom": [[4.174, 4.174, 0.0], [-12.523, 8.349, 0.0], [1.81, -4.312, 38.388]], "species": ["Al", "Al", "Al", "Al", "Al", "Al", "Al", "Al", "Al", "Al", "Al", "Al", "P", "P", "Al", "Al", "Al", "Al", "Al", "Al", "Al", "P", "P", "P", "P", "P", "In", "In", "In", "In", "In", "P", "P", "P", "P", "P", "In", "In", "In", "In", "In", "P", "P", "P", "P", "P", "In", "In", "In", "In", "In", "P", "P", "P", "P", "P", "In", "In", "In", "In", "In", "P", "P", "P", "P", "P", "In", "In", "In", "In", "In", "P", "P", "P", "P", "P", "In", "In", "In", "In", "In", "P", "P", "P", "P", "P", "In", "In", "In", "In", "In", "P", "P", "P", "P", "P", "In", "In", "In", "In", "In", "P", "P", "P", "P", "P", "Al", "Al", "Al", "Al", "Al", "Al", "P", "P", "Al", "Al", "Al", "Al", "Al", "Al", "Al", "Al", "Al", "Al", "Al", "Al", "Al", "Al", "Al", "Al", "Al", "Al", "Al", "Al", "Al", "Al", "Al", "Al", "Al", "Al", "Al", "Al", "Al", "Al", "Al", "Al", "Al", "Al", "Al", "Al"], "cartesian_positions_angstrom": [[-1.723, 3.293, -16.006], [-8.877, 10.619, -15.824], [-4.59, 4.316, -15.873], [-8.167, 7.909, -15.845], [0.341, 5.624, -15.883], [-10.885, 8.639, -15.775], [-7.446, 5.249, -15.876], [-6.023, 9.996, -15.755], [-5.268, 7.235, -15.831], [0.989, 2.95, -15.604], [-2.508, 6.368, -15.679], [3.11, 4.922, -15.58], [-2.171, 8.214, -14.085], [-2.331, 4.532, -14.126], [-7.612, 9.475, -13.649], [-6.926, 6.935, -13.641], [-9.675, 7.414, -13.614], [-0.091, 4.284, -13.297], [-12.098, 8.654, -13.259], [-4.495, 7.935, -13.13], [-4.271, 4.087, -12.848], [-8.35, 10.87, -11.91], [0.038, 2.272, -11.95], [-8.436, 5.89, -11.967], [0.049, 6.169, -11.786], [-4.213, 6.106, -11.629], [2.085, 2.162, -10.426], [-1.996, 2.071, -10.365], [-6.332, 10.482, -10.362], [-2.038, 6.185, -10.274], [-6.371, 6.181, -10.284], [-10.399, 8.41, -8.921], [-6.32, 8.353, -8.914], [2.127, 4.181, -8.861], [-2.111, 8.286, -8.812], [-2.056, 4.11, -8.816], [0.042, 0.005, -7.406], [-4.227, 8.328, -7.395], [-8.362, 8.368, -7.378], [0.042, 4.164, -7.372], [-4.168, 4.158, -7.372], [0.013, 2.075, -5.904], [-8.358, 6.258, -5.926], [-8.341, 10.451, -5.909], [0.002, 6.25, -5.897], [-4.184, 6.253, -5.907], [-6.262, 10.436, -4.428], [-2.087, 6.262, -4.428], [-6.262, 6.262, -4.428], [2.087, 2.087, -4.428], [-2.087, 2.087, -4.428], [-10.436, 8.349, -2.952], [-6.262, 4.174, -2.952], [-6.262, 8.349, -2.952], [2.087, 4.174, -2.952], [-2.087, 4.174, -2.952], [-4.174, 8.349, -1.476], [0.0, 4.174, -1.476], [-4.174, 4.174, -1.476], [-8.349, 8.349, -1.476], [0.0, 0.0, -1.476], [-8.349, 6.262, 0.0], [0.0, 6.262, 0.0], [-4.174, 6.262, 0.0], [-8.349, 10.436, 0.0], [0.0, 2.087, 0.0], [-2.087, 6.262, 1.476], [2.087, 2.087, 1.476], [-2.087, 2.087, 1.476], [-6.262, 6.262, 1.476], [-6.262, 10.436, 1.476], [-6.262, 4.174, 2.952], [2.087, 4.174, 2.952], [-2.087, 4.174, 2.952], [-6.262, 8.349, 2.952], [-10.436, 8.349, 2.952], [0.0, 4.174, 4.428], [-8.349, 8.349, 4.428], [0.0, 0.0, 4.428], [-4.174, 4.174, 4.428], [-4.174, 8.349, 4.428], [0.002, 6.252, 5.898], [-8.343, 10.44, 5.915], [0.004, 2.082, 5.928], [-4.183, 6.266, 5.877], [-8.361, 6.269, 5.899], [2.104, 2.099, 7.412], [-6.262, 6.286, 7.35], [-6.258, 10.442, 7.405], [-2.101, 2.023, 7.401], [-2.101, 6.283, 7.346], [-2.206, 4.176, 8.765], [-6.296, 4.204, 8.811], [-6.208, 8.338, 8.86], [-10.384, 8.356, 8.893], [2.091, 4.143, 8.959], [-0.166, 4.155, 10.24], [-8.279, 8.24, 10.351], [-4.243, 4.262, 10.313], [-4.132, 8.361, 10.374], [-12.438, 8.345, 10.416], [-0.287, 6.291, 11.664], [-7.847, 10.332, 11.743], [-0.306, 2.112, 11.814], [-8.144, 6.228, 11.948], [-4.191, 6.3, 11.905], [-2.443, 1.776, 12.835], [-5.975, 10.404, 13.248], [-2.158, 6.147, 13.171], [-6.15, 6.487, 13.279], [1.032, 3.3, 13.471], [-9.192, 10.366, 13.623], [-2.087, 3.88, 13.979], [-10.749, 8.526, 13.931], [-6.501, 8.112, 15.388], [1.64, 5.851, 15.646], [-5.984, 5.243, 15.631], [0.266, 1.138, 15.616], [-3.826, 7.342, 15.62], [-1.116, 6.719, 15.648], [-8.645, 5.893, 15.671], [-7.281, 10.761, 15.725], [-0.38, 3.87, 15.684], [-3.36, 4.636, 15.785], [-9.207, 8.586, 15.794], [2.474, 3.241, 15.817], [-2.231, 7.825, 17.942], [-3.6, 2.964, 17.952], [-4.356, 5.776, 18.036], [-1.527, 5.092, 17.918], [1.279, 4.32, 18.045], [-8.399, 12.029, 17.949], [-9.857, 7.068, 18.005], [-0.834, 2.29, 17.97], [-10.576, 9.883, 17.864], [-7.694, 9.177, 17.988], [-5.006, 8.49, 17.944], [-7.083, 6.426, 17.952], [-2.643, 6.214, 20.216], [0.138, 5.472, 20.31], [-4.719, 4.098, 20.274], [-1.939, 3.389, 20.269], [0.772, 2.599, 20.299], [-9.012, 10.257, 20.109], [-6.179, 9.625, 20.373], [2.929, 4.74, 20.278], [-10.987, 8.208, 20.255], [-8.253, 7.563, 20.33], [-5.447, 6.87, 20.336], [-3.377, 8.969, 20.239]]}}, {"contact_face": "(100)", "contact_strains_percent": [-1.4, -1.4], "area_angstrom2": 69.7, "formula": "Al54In32P37", "electron_barrier_eV": 0.24, "hole_barrier_eV": 1.09, "interface_energy_J_per_m2": 0.63, "rough_electron_barriers_at_the_semiconductors_upper_and_lower_faces_from_the_field_in_its_middle_eV": [0.19, 0.29], "k_mesh": [4, 4, 1], "largest_force_eV_per_angstrom": 0.118, "relaxation_settled": true, "thickest_mixed_layer_angstrom": 0.9, "contact_atoms": 54, "contact_atoms_over_3.6_angstrom_from_the_semiconductors": 37, "structure_from_the_learned_potential": {"lattice_angstrom": [[8.349, 0.0, 0.0], [0.0, 8.349, 0.0], [-4.103, 1.259, 38.953]], "species": ["Al", "Al", "Al", "Al", "Al", "Al", "Al", "Al", "Al", "Al", "Al", "Al", "Al", "P", "P", "P", "P", "In", "In", "In", "In", "P", "P", "P", "P", "In", "In", "In", "In", "P", "P", "P", "P", "In", "In", "In", "In", "P", "P", "P", "P", "In", "In", "In", "In", "P", "P", "P", "P", "In", "In", "In", "In", "P", "P", "P", "P", "In", "In", "In", "In", "P", "P", "P", "P", "In", "In", "In", "In", "P", "P", "P", "P", "In", "In", "In", "In", "P", "P", "P", "P", "Al", "Al", "Al", "Al", "Al", "P", "Al", "Al", "Al", "Al", "Al", "Al", "Al", "Al", "Al", "Al", "Al", "Al", "Al", "Al", "Al", "Al", "Al", "Al", "Al", "Al", "Al", "Al", "Al", "Al", "Al", "Al", "Al", "Al", "Al", "Al", "Al", "Al", "Al", "Al", "Al", "Al"], "cartesian_positions_angstrom": [[4.88, 8.359, -15.263], [7.632, 8.362, -15.256], [2.083, 8.353, -15.199], [4.897, 5.557, -15.153], [7.629, 2.811, -15.172], [4.888, 2.805, -15.17], [2.084, 2.764, -15.214], [7.634, 5.561, -15.15], [2.089, 5.585, -15.199], [3.531, 4.173, -13.13], [0.642, 4.166, -13.13], [0.636, 8.338, -12.952], [3.535, 8.344, -12.952], [4.093, 2.115, -11.87], [0.081, 2.109, -11.868], [0.082, 6.224, -11.866], [4.096, 6.231, -11.868], [6.26, 2.096, -10.44], [6.261, 6.248, -10.436], [2.087, 2.105, -10.245], [2.09, 6.24, -10.243], [6.262, 8.347, -8.947], [6.263, 4.171, -8.924], [2.089, -0.002, -8.817], [2.089, 4.172, -8.778], [4.209, 4.174, -7.372], [4.205, 8.348, -7.392], [-0.034, 4.174, -7.372], [-0.03, 8.348, -7.393], [4.188, 6.265, -5.911], [4.187, 2.08, -5.911], [-0.011, 6.265, -5.911], [-0.011, 2.081, -5.911], [6.262, 2.087, -4.428], [6.262, 6.262, -4.428], [2.087, 2.087, -4.428], [2.087, 6.262, -4.428], [6.262, 4.174, -2.952], [6.262, 0.0, -2.952], [2.087, 4.174, -2.952], [2.087, 0.0, -2.952], [0.0, 8.349, -1.476], [0.0, 4.174, -1.476], [4.174, 8.349, -1.476], [4.174, 4.174, -1.476], [0.0, 2.087, 0.0], [0.0, 6.262, 0.0], [4.174, 2.087, 0.0], [4.174, 6.262, 0.0], [2.087, 6.262, 1.476], [2.087, 2.087, 1.476], [6.262, 6.262, 1.476], [6.262, 2.087, 1.476], [2.087, 0.0, 2.952], [2.087, 4.174, 2.952], [6.262, 0.0, 2.952], [6.262, 4.174, 2.952], [4.174, 4.174, 4.428], [4.174, 8.349, 4.428], [0.0, 4.174, 4.428], [0.0, 0.0, 4.428], [4.163, 6.262, 5.918], [4.177, 2.086, 5.9], [0.001, 6.263, 5.924], [0.002, 2.084, 5.905], [6.26, 2.12, 7.363], [6.252, 6.237, 7.381], [2.091, 2.056, 7.361], [2.084, 6.281, 7.408], [6.229, 0.013, 8.812], [2.093, 4.141, 8.818], [6.271, 4.169, 8.903], [2.075, 0.018, 8.928], [4.134, 4.139, 10.323], [0.057, 4.157, 10.335], [8.251, 0.089, 10.321], [4.219, 0.081, 10.358], [0.148, 6.322, 11.724], [4.149, 6.27, 11.758], [8.276, 2.088, 11.904], [4.176, 2.102, 11.941], [2.151, 6.458, 13.018], [2.036, 2.022, 13.18], [6.238, 2.526, 13.238], [5.107, 5.428, 13.742], [7.768, 5.372, 13.765], [1.848, 4.26, 13.843], [3.58, 6.917, 15.526], [0.821, 6.906, 15.558], [6.332, 3.904, 15.63], [6.305, 1.176, 15.558], [3.51, 1.296, 15.546], [0.759, 1.261, 15.595], [3.58, 4.079, 15.575], [6.393, 6.802, 15.636], [0.672, 4.022, 15.854], [7.705, 5.464, 17.688], [7.676, 2.584, 17.682], [7.727, 8.214, 17.635], [4.948, 5.438, 17.619], [4.928, 2.623, 17.619], [4.929, 8.218, 17.619], [2.179, 5.491, 17.596], [2.169, 2.652, 17.654], [2.161, 8.259, 17.607], [6.318, 4.06, 19.672], [6.319, 1.262, 19.716], [6.316, 6.842, 19.692], [3.549, 4.043, 19.669], [3.548, 1.246, 19.681], [3.546, 6.819, 19.669], [0.762, 4.041, 19.68], [0.772, 1.247, 19.679], [0.764, 6.825, 19.674], [4.927, 2.661, 21.731], [4.928, 8.218, 21.745], [4.928, 5.443, 21.733], [2.155, 2.664, 21.693], [2.158, 8.209, 21.705], [2.154, 5.442, 21.734], [7.725, 2.656, 21.726], [7.73, 8.214, 21.739], [7.725, 5.44, 21.732]]}, "structure_relaxed_in_r2scan": {"lattice_angstrom": [[8.349, 0.0, 0.0], [0.0, 8.349, 0.0], [-4.114, 1.311, 38.89]], "species": ["Al", "Al", "Al", "Al", "Al", "Al", "Al", "Al", "Al", "Al", "Al", "Al", "Al", "P", "P", "P", "P", "In", "In", "In", "In", "P", "P", "P", "P", "In", "In", "In", "In", "P", "P", "P", "P", "In", "In", "In", "In", "P", "P", "P", "P", "In", "In", "In", "In", "P", "P", "P", "P", "In", "In", "In", "In", "P", "P", "P", "P", "In", "In", "In", "In", "P", "P", "P", "P", "In", "In", "In", "In", "P", "P", "P", "P", "In", "In", "In", "In", "P", "P", "P", "P", "Al", "Al", "Al", "Al", "Al", "P", "Al", "Al", "Al", "Al", "Al", "Al", "Al", "Al", "Al", "Al", "Al", "Al", "Al", "Al", "Al", "Al", "Al", "Al", "Al", "Al", "Al", "Al", "Al", "Al", "Al", "Al", "Al", "Al", "Al", "Al", "Al", "Al", "Al", "Al", "Al", "Al"], "cartesian_positions_angstrom": [[4.878, 8.335, -15.28], [7.646, 8.342, -15.281], [2.09, 8.34, -15.184], [4.893, 5.524, -15.244], [7.64, 2.787, -15.226], [4.888, 2.791, -15.214], [2.089, 2.717, -15.218], [7.624, 5.531, -15.244], [2.084, 5.562, -15.19], [3.562, 4.196, -13.165], [0.609, 4.194, -13.167], [0.595, 8.351, -12.962], [3.587, 8.358, -12.961], [4.091, 2.131, -11.864], [0.087, 2.126, -11.865], [0.077, 6.238, -11.853], [4.09, 6.241, -11.852], [6.263, 2.107, -10.44], [6.259, 6.261, -10.429], [2.088, 2.11, -10.249], [2.084, 6.247, -10.246], [6.261, 8.36, -8.936], [6.262, 4.18, -8.915], [2.086, 0.004, -8.811], [2.087, 4.178, -8.776], [4.211, 4.176, -7.376], [4.205, 8.353, -7.395], [-0.037, 4.177, -7.376], [-0.032, 8.353, -7.395], [4.185, 6.268, -5.905], [4.185, 2.085, -5.904], [-0.011, 6.269, -5.905], [-0.011, 2.085, -5.904], [6.262, 2.087, -4.428], [6.262, 6.262, -4.428], [2.087, 2.087, -4.428], [2.087, 6.262, -4.428], [6.262, 4.174, -2.952], [6.262, 0.0, -2.952], [2.087, 4.174, -2.952], [2.087, 0.0, -2.952], [0.0, 8.349, -1.476], [0.0, 4.174, -1.476], [4.174, 8.349, -1.476], [4.174, 4.174, -1.476], [0.0, 2.087, 0.0], [0.0, 6.262, 0.0], [4.174, 2.087, 0.0], [4.174, 6.262, 0.0], [2.087, 6.262, 1.476], [2.087, 2.087, 1.476], [6.262, 6.262, 1.476], [6.262, 2.087, 1.476], [2.087, 0.0, 2.952], [2.087, 4.174, 2.952], [6.262, 0.0, 2.952], [6.262, 4.174, 2.952], [4.174, 4.174, 4.428], [4.174, 8.349, 4.428], [0.0, 4.174, 4.428], [0.0, 0.0, 4.428], [4.167, 6.26, 5.921], [4.178, 2.082, 5.906], [0.003, 6.259, 5.92], [0.001, 2.082, 5.903], [6.266, 2.101, 7.384], [6.26, 6.219, 7.398], [2.088, 2.031, 7.378], [2.084, 6.267, 7.42], [6.268, -0.008, 8.832], [2.085, 4.124, 8.825], [6.26, 4.149, 8.918], [2.084, -0.007, 8.936], [4.118, 4.092, 10.355], [0.05, 4.109, 10.354], [8.281, 0.052, 10.381], [4.245, 0.038, 10.362], [0.142, 6.247, 11.771], [4.106, 6.238, 11.756], [8.302, 2.072, 11.946], [4.177, 2.036, 11.938], [2.134, 6.381, 13.077], [2.068, 1.984, 13.226], [6.225, 2.525, 13.224], [5.004, 5.5, 13.796], [7.65, 5.521, 13.832], [2.174, 4.19, 13.936], [3.523, 6.942, 15.569], [0.765, 6.95, 15.592], [6.324, 3.94, 15.555], [6.315, 1.242, 15.592], [3.539, 1.284, 15.606], [0.765, 1.279, 15.626], [3.656, 4.069, 15.735], [6.318, 6.875, 15.688], [0.629, 4.076, 15.703], [7.715, 5.468, 17.698], [7.697, 2.656, 17.677], [7.732, 8.24, 17.692], [4.948, 5.469, 17.696], [4.955, 2.646, 17.691], [4.918, 8.234, 17.687], [2.145, 5.464, 17.614], [2.141, 2.672, 17.658], [2.159, 8.264, 17.653], [6.326, 4.062, 19.664], [6.321, 1.273, 19.669], [6.331, 6.838, 19.676], [3.551, 4.061, 19.664], [3.524, 1.278, 19.637], [3.55, 6.842, 19.644], [0.748, 4.064, 19.664], [0.763, 1.287, 19.638], [0.758, 6.848, 19.645], [4.936, 2.671, 21.622], [4.931, 8.241, 21.62], [4.932, 5.456, 21.612], [2.151, 2.683, 21.614], [2.146, 8.224, 21.605], [2.145, 5.445, 21.625], [7.715, 2.675, 21.619], [7.711, 8.249, 21.624], [7.723, 5.462, 21.611]]}}], "notes_on_the_results": {"notes": ["in cells 1, 2, 3 and 4 the two interfaces together are rich in the semiconductor's anions, as the search could choose among a face's endings and add atoms; a real contact with fewer to draw on could have another barrier", "the chemical potentials given are in the middle of the range that the two crystals allow; the search could add or remove atoms at those, as if from a reservoir, and the interface energy includes what that gained; had the two crystals been their only source, with pure elements left over, the same cells would give about 0.8 J/m², or less if those elements reacted in turn", "at electron barriers under 0.09 eV the Fermi level is inside r²SCAN's own conduction band, whose electrons may hold the barrier up"]}, "run_times": ["structure search with the learned potential PET-MAD, 7 runs (120 to 178 atoms): 452 to 748 s each on 16 vCPUs (AMD EPYC, Intel Xeon).", "r²SCAN relaxation in our DFT code, 4 runs (120 to 150 atoms): 73 to 113 s each on 16 vCPUs (AMD EPYC, Intel Xeon).", "r²SCAN single point in our DFT code (123 atoms): 252 s on 16 vCPUs (AMD EPYC).", "r²SCAN single point in our DFT code, 3 runs (120 to 150 atoms): 109 to 177 s each on 16 vCPUs (AMD EPYC, Intel Xeon)."]}